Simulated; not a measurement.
{"material": "amorphous SiO₂/largely crystalline HfO₂ with an oxide layer of 75% La and 25% Nb", "family": "dipole layers between amorphous silica and largely crystalline hafnia", "design": {"dopant": "Nb", "codopant": "La", "share": 75}, "added_cations_1e14_per_cm2": {"La": 5.44, "Nb": 1.81}, "method": "Learned potentials made this structure. NEP89 quenched the two films, and PET-MAD relaxed them, and then, with every mass set to 25 u, melted the middle of the stack at 5000 K, held it at 3200 K for 4.5 ps, cooled it to 1400 K in 9 ps and then to 100 K, and relaxed it. r²SCAN at 500 eV (PAW, Γ point, dipole correction) then relaxed it for up to 12 steps, towards 0.12 eV/Å. Atoms tagged 0 stayed where the potentials put them, and those tagged 2 moved as one body. The undoped stacks' and crystalline oxides' values were calculated beforehand in the DFT code, with the same PAW files. A threshold shift is the vacuum step of a blank, which is the same stack with a layer of HfO₂, less this stack's.", "check_against_measurements": "This method missed its check: for six elements, differences between mean shifts were 0.32 V off, where 0.25 was allowed and predicting no change gives 0.44. That supports a large change's direction, and not its size. The other quantities are unchecked. No measured shift was compared for Nb.", "limits": "There is no silicon channel, gate metal or fixed charge, and the layer was put at the interface by hand. The potentials have no explicit long-range electrostatics. PET-MAD's energies favour large dipoles more than r²SCAN's do, so it probably exaggerates differences between layers. The slab's free faces can set its gap. The melt's height is fixed by an assumed volume for each oxide, which the added thickness mostly repeats.", "note": "This is one small glass. Its step scatters from glass to glass by 0.6 to 1.2 V, depending on the layer, so only the mean of many is a prediction. A state's shares are as the DFT code divides it among the atoms, and another division would give other shares.", "zero_of_the_shifts": "The blank only adds HfO₂ to HfO₂, which should shift nothing, yet its vacuum step lies 0.26 ± 0.05 V from that of the stack with no layer, for an unknown cause. So the zero of these shifts is unsure by about that much, and those from the blank were mostly more negative than the measured ones.", "threshold_shift_of_all_cells_V": {"mean": -0.548, "standard_error": 0.065, "cells": 128, "mean_from_the_stack_with_no_layer": -0.283}, "r2SCAN": {"vacuum_step_hafnia_less_silica_eV": -0.5, "slab_gap_eV": 3.874, "highest_filled_state_shares": {"Si": 0.0, "O": 0.91, "Hf": 0.01, "La": 0.07, "Nb": 0.01}, "lowest_empty_state_shares": {"Si": 0.02, "O": 0.35, "Hf": 0.01, "La": 0.04, "Nb": 0.59}, "threshold_shift_V": -1.592, "largest_force_left_eV_per_angstrom": 1.559, "dopants": {"La": {"effective_coordination_number": 5.72, "oxygen_bond_angstrom": 2.443, "share_of_its_oxygens_on_Si": 0.12, "share_of_its_oxygens_on_Hf": 0.69}, "Nb": {"effective_coordination_number": 4.05, "oxygen_bond_angstrom": 1.919, "share_of_its_oxygens_on_Si": 0.18, "share_of_its_oxygens_on_Hf": 0.36}}, "Si_O_Si_bridges": 46, "oxygens_on_one_Si": 4, "O_O_bonds": 0}, "structure_from_the_learned_potentials": {"cell_angstrom": [10.5, 10.5, 30.0], "elements": "Si O Si Si Si O O O O Si O O Si O O O O O Si O O Si O O Si Si O Si O Si O O O O Si O O Si O Si O O O Si Si O Si Si Si O Si O O O Si O O O O O O O O Si O O O O O Si O O O Hf Hf Hf Hf Hf Hf O Hf O Hf O O O O O Hf Hf O O O O Hf O O O Hf O O O O O Hf O O O O Hf Hf Hf Hf O O O O O O O O Hf O Hf O O O Hf O O O O Hf O O O O Hf O Hf O O Hf O O La Nb La La O La La Nb O O O O La O O O O O O O O", "tags": "1111011000111011111000110010011000100100011110010011110001100100001101111212212111112121222112222111121212112122121122111121122111221122222212221111111111111111111111", "positions_angstrom": [[9.282, 8.768, 12.179], [8.663, 10.252, 12.131], [5.68, 9.395, 11.011], [2.269, 7.257, 9.738], [8.864, 7.868, 6.61], [9.999, 2.104, 12.143], [1.593, 5.965, 10.501], [5.533, 2.681, 6.947], [7.373, 4.471, 6.307], [2.384, 2.802, 9.163], [4.887, 0.993, 13.059], [9.294, 4.036, 10.546], [4.884, 4.876, 12.061], [10.433, 10.126, 8.838], [4.194, 9.567, 10.308], [8.762, 1.285, 10.022], [9.187, 8.086, 10.677], [3.42, 1.758, 9.973], [7.972, 7.571, 9.7], [9.747, 3.645, 5.658], [7.304, 3.575, 8.751], [9.928, 2.061, 6.039], [2.938, 9.418, 13.218], [0.326, 8.946, 12.675], [4.35, 5.27, 9.067], [6.373, 3.944, 7.458], [2.202, 8.338, 10.933], [0.784, 9.171, 7.826], [3.167, 4.187, 8.948], [1.852, 5.538, 12.056], [0.731, 4.389, 12.38], [6.188, 0.344, 5.929], [8.029, 0.079, 7.774], [1.421, 7.861, 8.512], [0.056, 3.37, 11.278], [2.064, 2.247, 7.7], [4.922, 0.519, 8.281], [6.057, 2.142, 13.238], [10.311, 8.581, 6.689], [8.949, 4.845, 6.44], [3.718, 6.763, 9.147], [1.769, 6.86, 13.051], [5.492, 6.206, 12.746], [8.474, 4.593, 9.292], [4.543, 0.602, 9.814], [1.906, 10.106, 7.143], [2.13, 1.106, 6.566], [8.643, 1.277, 11.64], [5.07, 1.144, 6.781], [5.334, 5.141, 7.799], [4.483, 9.989, 13.574], [5.522, 9.064, 12.614], [5.998, 0.485, 10.628], [7.813, 5.969, 9.839], [7.746, 10.481, 6.168], [3.649, 1.097, 5.983], [9.071, 6.394, 5.935], [5.139, 4.938, 10.451], [5.441, 3.552, 12.752], [9.815, 1.931, 7.668], [0.899, 1.515, 5.568], [6.619, 2.163, 14.751], [9.45, 4.824, 7.997], [9.256, 0.728, 8.606], [8.181, 7.773, 8.095], [7.981, 8.925, 5.728], [3.273, 4.854, 12.271], [7.372, 1.988, 12.279], [8.751, 1.072, 5.451], [1.856, 8.446, 12.494], [6.646, 8.32, 10.29], [1.118, 2.943, 10.139], [1.783, 6.275, 20.897], [7.053, 9.084, 24.12], [3.562, 4.987, 20.37], [8.803, 6.5, 23.021], [5.3, 1.248, 23.018], [5.229, 2.243, 19.193], [5.301, 6.497, 23.022], [5.243, 3.709, 20.641], [6.851, 1.158, 16.47], [9.094, 7.172, 16.917], [8.795, 2.24, 19.117], [0.08, 0.845, 18.801], [1.8, 10.379, 24.489], [0.81, 0.346, 15.672], [0.056, 5.091, 22.542], [1.864, 3.767, 20.607], [0.052, 9.086, 24.121], [1.801, 6.498, 23.025], [0.048, 10.34, 22.536], [1.855, 8.977, 20.612], [1.721, 1.032, 20.883], [3.55, 10.336, 22.534], [0.052, 3.834, 24.123], [7.053, 2.361, 22.731], [1.799, 2.685, 24.546], [3.6, 3.566, 18.71], [8.902, 7.15, 18.907], [7.242, 5.916, 18.68], [10.253, 8.672, 19.25], [8.803, 7.935, 24.548], [3.44, 8.937, 18.6], [5.301, 10.376, 24.491], [6.916, 10.122, 20.41], [0.053, 7.617, 22.73], [9.896, 4.4, 15.814], [8.791, 0.744, 20.766], [8.8, 10.377, 24.495], [3.577, 10.043, 20.406], [8.803, 1.249, 23.02], [3.552, 9.084, 24.119], [0.184, 10.204, 20.461], [1.801, 7.938, 24.549], [6.892, 0.823, 18.785], [4.626, 9.895, 15.153], [7.054, 10.334, 22.535], [3.551, 7.61, 22.733], [5.27, 8.968, 20.453], [7.578, 8.64, 19.259], [5.346, 6.208, 20.778], [7.004, 4.792, 20.407], [0.051, 2.368, 22.728], [1.803, 7.599, 19.056], [5.255, 4.504, 16.386], [7.053, 7.611, 22.732], [8.799, 5.126, 24.492], [0.093, 4.834, 20.421], [10.49, 3.378, 18.905], [7.765, 5.328, 14.166], [5.302, 2.684, 24.545], [3.548, 5.084, 22.539], [1.775, 2.327, 19.159], [5.312, 0.991, 20.879], [7.049, 5.085, 22.537], [3.551, 2.361, 22.731], [5.3, 5.126, 24.495], [3.55, 3.833, 24.122], [8.803, 2.685, 24.548], [1.799, 1.25, 23.017], [8.52, 2.114, 17.053], [5.302, 7.936, 24.545], [7.052, 3.832, 24.12], [1.801, 5.128, 24.501], [7.673, 9.981, 16.154], [0.579, 6.287, 15.958], [6.9, 6.86, 13.911], [7.633, 4.718, 16.437], [0.803, 2.656, 15.255], [3.292, 2.518, 15.014], [2.945, 10.489, 16.667], [5.375, 7.504, 18.568], [3.691, 3.53, 16.489], [0.251, 6.089, 18.796], [2.031, 2.201, 17.188], [6.369, 7.099, 15.591], [8.765, 3.668, 20.65], [9.79, 9.727, 16.864], [2.244, 4.712, 16.151], [4.995, 1.812, 17.147], [8.424, 7.937, 13.256], [3.465, 0.996, 19.055], [3.375, 6.294, 18.832], [7.009, 3.353, 18.846], [1.374, 8.196, 17.12], [8.86, 6.237, 20.826]]}, "structure_after_r2SCAN": {"cell_angstrom": [10.5, 10.5, 30.0], "elements": "Si O Si Si Si O O O O Si O O Si O O O O O Si O O Si O O Si Si O Si O Si O O O O Si O O Si O Si O O O Si Si O Si Si Si O Si O O O Si O O O O O O O O Si O O O O O Si O O O Hf Hf Hf Hf Hf Hf O Hf O Hf O O O O O Hf Hf O O O O Hf O O O Hf O O O O O Hf O O O O Hf Hf Hf Hf O O O O O O O O Hf O Hf O O O Hf O O O O Hf O O O O Hf O Hf O O Hf O O La Nb La La O La La Nb O O O O La O O O O O O O O", "tags": "1111011000111011111000110010011000100100011110010011110001100100001101111212212111112121222112222111121212112122121122111121122111221122222212221111111111111111111111", "positions_angstrom": [[9.165, 8.808, 12.175], [8.522, 10.308, 12.197], [5.584, 9.328, 10.862], [2.258, 7.209, 9.708], [8.864, 7.868, 6.61], [9.898, 2.107, 12.146], [1.54, 5.921, 10.435], [5.533, 2.681, 6.947], [7.373, 4.471, 6.307], [2.384, 2.802, 9.163], [4.698, 1.008, 12.739], [9.295, 4.008, 10.517], [4.883, 5.008, 12.1], [10.433, 10.126, 8.838], [4.089, 9.62, 10.234], [8.75, 1.282, 10.005], [8.984, 8.186, 10.661], [3.452, 1.807, 9.971], [7.873, 7.552, 9.671], [9.747, 3.645, 5.658], [7.304, 3.575, 8.751], [9.928, 2.061, 6.039], [2.769, 9.405, 13.153], [0.254, 9.068, 12.366], [4.35, 5.27, 9.067], [6.373, 3.944, 7.458], [2.272, 8.255, 10.912], [0.784, 9.171, 7.826], [3.167, 4.187, 8.948], [1.796, 5.552, 12.012], [0.676, 4.404, 12.354], [6.188, 0.344, 5.929], [8.029, 0.079, 7.774], [1.421, 7.861, 8.512], [0.038, 3.347, 11.273], [2.064, 2.247, 7.7], [4.922, 0.519, 8.281], [5.898, 2.105, 13.05], [10.311, 8.581, 6.689], [8.949, 4.845, 6.44], [3.718, 6.763, 9.147], [1.551, 6.872, 12.966], [5.507, 6.334, 12.766], [8.47, 4.591, 9.286], [4.539, 0.63, 9.801], [1.906, 10.106, 7.143], [2.13, 1.106, 6.566], [8.534, 1.291, 11.6], [5.07, 1.144, 6.781], [5.334, 5.141, 7.799], [4.309, 10.014, 13.296], [5.375, 9.05, 12.454], [6.024, 0.396, 10.53], [7.803, 5.952, 9.832], [7.746, 10.481, 6.168], [3.649, 1.097, 5.983], [9.071, 6.394, 5.935], [5.124, 4.976, 10.475], [5.396, 3.63, 12.796], [9.815, 1.931, 7.668], [0.899, 1.515, 5.568], [6.407, 1.851, 14.556], [9.45, 4.824, 7.997], [9.256, 0.728, 8.606], [8.181, 7.773, 8.095], [7.981, 8.925, 5.728], [3.257, 4.988, 12.273], [7.244, 2.06, 12.122], [8.751, 1.072, 5.451], [1.708, 8.431, 12.393], [6.452, 8.203, 10.122], [1.123, 2.9, 10.163], [1.186, 5.485, 20.237], [6.489, 8.296, 23.468], [2.995, 4.205, 19.742], [8.239, 5.712, 22.369], [4.737, 0.46, 22.366], [4.643, 1.476, 18.498], [4.737, 5.71, 22.37], [4.715, 2.922, 19.948], [6.216, 0.236, 15.91], [8.438, 6.651, 16.343], [8.385, 1.435, 18.465], [-0.34, 0.042, 18.208], [1.236, 9.591, 23.837], [0.294, -0.464, 15.109], [-0.508, 4.304, 21.889], [1.289, 2.971, 20.033], [-0.512, 8.299, 23.468], [1.237, 5.71, 22.373], [-0.516, 9.553, 21.884], [1.295, 8.172, 19.947], [1.221, 0.218, 20.261], [2.986, 9.548, 21.882], [-0.512, 3.047, 23.47], [6.489, 1.574, 22.078], [1.235, 1.897, 23.894], [2.983, 2.798, 18.126], [8.298, 6.374, 18.312], [6.687, 5.054, 18.064], [9.659, 7.877, 18.649], [8.239, 7.148, 23.895], [2.859, 8.156, 17.939], [4.737, 9.589, 23.839], [6.291, 9.346, 19.757], [-0.511, 6.829, 22.078], [9.011, 3.579, 15.463], [8.197, -0.043, 20.026], [8.236, 9.59, 23.843], [3.006, 9.26, 19.756], [8.239, 0.461, 22.368], [2.988, 8.297, 23.467], [-0.349, 9.384, 19.834], [1.238, 7.15, 23.897], [5.982, -0.204, 17.969], [4.56, 9.814, 14.855], [6.49, 9.547, 21.883], [2.987, 6.823, 22.081], [4.676, 8.18, 19.903], [6.982, 7.83, 18.696], [4.779, 5.393, 20.154], [6.482, 3.938, 19.778], [-0.513, 1.581, 22.075], [1.215, 6.805, 18.363], [4.384, 4.019, 15.684], [6.489, 6.823, 22.079], [8.235, 4.339, 23.84], [-0.45, 4.065, 19.77], [10.003, 2.589, 18.228], [7.77, 5.602, 14.073], [4.738, 1.897, 23.892], [2.984, 4.296, 21.887], [1.272, 1.532, 18.589], [4.75, 0.232, 20.231], [6.485, 4.297, 21.884], [2.987, 1.574, 22.079], [4.736, 4.338, 23.842], [2.986, 3.045, 23.47], [8.239, 1.898, 23.896], [1.235, 0.462, 22.364], [8.132, 0.773, 16.532], [4.738, 7.148, 23.893], [6.488, 3.045, 23.468], [1.238, 4.34, 23.849], [7.022, 9.038, 15.207], [-0.288, 5.522, 15.283], [6.732, 7.082, 14.164], [6.737, 4.077, 15.762], [-0.051, 1.879, 14.966], [2.652, 1.843, 14.372], [2.36, 9.738, 16.052], [4.777, 6.695, 18.011], [2.972, 2.847, 15.842], [-0.374, 5.312, 18.123], [1.504, 1.375, 16.598], [5.702, 6.562, 15.643], [8.27, 2.88, 20.008], [9.222, 8.983, 16.27], [1.368, 3.889, 15.602], [4.493, 1.374, 16.469], [8.501, 7.929, 13.313], [2.939, 0.2, 18.367], [2.766, 5.49, 18.202], [6.55, 2.41, 18.198], [0.76, 7.388, 16.456], [8.292, 5.446, 20.202]]}, "run_times": ["melt and quench of 2 cells with the learned potential PET-MAD, 64 runs (166 atoms): 2,450 to 6,468 s each on 4 vCPUs (AMD EPYC, Intel Xeon).", "r²SCAN relaxation, 128 runs (166 atoms): 124 to 1,191 s each on 16 vCPUs (AMD EPYC, Intel Xeon).", "HSE06 single point, 4 runs (166 atoms): 526 to 824 s each on 16 vCPUs (AMD EPYC, Intel Xeon)."]}